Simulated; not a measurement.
{"material": "ZnS₀.₃₁₂₅Se₀.₆₈₇₅/GaAs₀.₆₈₇₅P₀.₃₁₂₅ on GaAs(110)", "family": "junctions between semiconductors of different families", "design": {"substrate": "GaAs", "face": "110", "first": "ZnS0.3125Se0.6875", "second": "GaAs0.6875P0.3125"}, "junction": "ZnS₀.₃₁₂₅Se₀.₆₈₇₅/GaAs₀.₆₈₇₅P₀.₃₁₂₅ on GaAs(110)", "substrate": "GaAs", "face": "110", "method": "VASP. Each layer is strained to the substrate's lattice and relaxed in r²SCAN+rVV10. Its band edges are HSE06's, plus the shift that spin–orbit coupling gives the valence edge in r²SCAN. A superlattice of the two, relaxed in r²SCAN, lines them up. An alloy's conduction edge is the centre of its lowest unfolded valley. Its valence edge comes from the centre of its cell's three top levels, split again by the standard three-band formula, with its parents' calculated splitting under this strain and the cell's own strength of spin–orbit coupling.", "check_against_measurements": {"summary": "Against 14 measured junctions between families, the barrier for holes missed by 0.38 eV on average and by up to 0.75. Ten have germanium or its tin alloy as one side, six of them from one laboratory, and all ten steps came out too large in size. Only two join a III–V to a II–VI, and both came out about 0.2 eV too small. The other two, with silicon and copper chloride, came out 0.6 eV too small, and silicon-rich layers were left out of these rules after that was seen. Ten were measured on (001), where the offset depends on the interface's make-up, and all were calculated on (110). Barriers for electrons missed by 0.34 on average, their changes were no better than predicting none, and the gaps weren't scored.", "properties": {"barrier for holes": {"bar": "missed, with values 0.38 eV off on average against a bar of 0.34, though its error in a change is 0.17 where predicting no change has 0.49", "least_change_taken_as_resolved": "0.65 eV"}}, "failed": {"barrier for electrons": "an error in a change of 0.34 eV, against a bar of 0.17 and 0.33 for predicting no change"}}, "limits": "The atoms are at rest and the interfaces abrupt. Each layer is taken as coherent and uniform, whether or not it could be grown so. This method's gaps are mostly too small, by up to about 0.3 eV in cubic III–V compounds, 0.5 in cubic II–VI ones and 0.9 in ZnO, so it can close a narrow gap that is really open. Real interfaces between families mix and dope each other, which is left out. Against the centre of the top levels in cells of 256 atoms, in r²SCAN without spin–orbit coupling, an alloy's valence edge was mostly within 0.04 eV, but up to 0.12 too low in alloys of very unlike anions, whose highest, partly localised level lay up to 0.18 above it. The small cell also mixes the valleys, so the conduction edge can lie 0.3 eV above the cell's lowest level, and is then uncertain by about 0.1.", "definition": "A barrier is the step in energy that a carrier meets in passing from the first layer into the second, as the mean of the superlattice's two interfaces. For electrons it is the second layer's conduction edge less the first's, and for holes the first layer's valence edge less the second's.", "barriers_eV": {"HSE06": {"electrons": 0.083, "holes": -0.966}, "HSE06 with spin–orbit coupling": {"electrons": 0.083, "holes": -0.958}}, "alignment_as_calculated": "of type II, with electrons in the first layer and holes in the second, whose edges lie 1.42 eV apart, though its smaller barrier is near enough to zero for the method's error to change the type", "first_layer": {"material": "ZnS0.3125Se0.6875", "cell": "one special quasirandom structure of 32 atoms", "unstrained_a_by_Vegards_law_A": 5.561, "mean_strain_in_plane_percent": 1.62, "strain_along_growth_axis_percent": -1.17, "mean_tensile_stress_in_plane_GPa": 2.2, "mean_bond_lengths_A": {"Zn–S": 2.364, "Zn–Se": 2.454}, "band_gap_eV": {"HSE06": 2.444, "HSE06 with spin–orbit coupling": 2.379}, "HSE06_valleys_above_conduction_edge_eV": {"Γ": [0.0], "L": [1.17, 1.17, 1.37, 1.38], "X": [1.38, 1.38, 1.38], "Δ": [1.51, 1.51, 1.5]}, "splitting_of_top_two_valence_bands_from_its_parents_under_this_strain_eV": 0.122, "small_cells_own_highest_level_above_the_valence_edge_eV": 0.013, "structure_before_relaxing": {"cell_A": [[7.992, 0.0, 0.0], [0.0, 11.302, 0.0], [0.0, 0.0, 7.789]], "symbols": ["Zn", "S", "Zn", "S", "Zn", "Se", "Zn", "Se", "Zn", "Se", "Zn", "Se", "Zn", "Se", "Zn", "Se", "Zn", "Se", "Zn", "S", "Zn", "Se", "Zn", "S", "Zn", "S", "Zn", "Se", "Zn", "Se", "Zn", "Se"], "positions_A": [[0.0, 0.0, 0.974], [0.0, 1.413, 2.921], [1.998, 2.826, 2.921], [1.998, 4.238, 0.974], [0.0, 0.0, 4.868], [0.0, 1.413, 6.815], [1.998, 2.826, 6.815], [1.998, 4.238, 4.868], [0.0, 5.651, 0.974], [0.0, 7.064, 2.921], [1.998, 8.476, 2.921], [1.998, 9.889, 0.974], [0.0, 5.651, 4.868], [0.0, 7.064, 6.815], [1.998, 8.476, 6.815], [1.998, 9.889, 4.868], [3.996, 0.0, 0.974], [3.996, 1.413, 2.921], [5.994, 2.826, 2.921], [5.994, 4.238, 0.974], [3.996, 0.0, 4.868], [3.996, 1.413, 6.815], [5.994, 2.826, 6.815], [5.994, 4.238, 4.868], [3.996, 5.651, 0.974], [3.996, 7.064, 2.921], [5.994, 8.476, 2.921], [5.994, 9.889, 0.974], [3.996, 5.651, 4.868], [3.996, 7.064, 6.815], [5.994, 8.476, 6.815], [5.994, 9.889, 4.868]]}, "structure_after_relaxing": {"cell_A": [[7.992, 0.0, 0.0], [0.0, 11.302, 0.0], [0.0, 0.0, 7.772]], "symbols": ["Zn", "S", "Zn", "S", "Zn", "Se", "Zn", "Se", "Zn", "Se", "Zn", "Se", "Zn", "Se", "Zn", "Se", "Zn", "Se", "Zn", "S", "Zn", "Se", "Zn", "S", "Zn", "S", "Zn", "Se", "Zn", "Se", "Zn", "Se"], "positions_A": [[-0.009, 0.052, 1.042], [-0.014, 1.482, 2.905], [1.932, 2.82, 2.856], [2.0, 4.255, 0.996], [-0.002, 0.061, 4.784], [-0.011, 1.475, 6.807], [2.004, 2.883, 6.868], [2.001, 4.253, 4.841], [-0.003, 5.529, 0.98], [-0.006, 7.032, 2.903], [2.069, 8.376, 2.913], [1.994, 9.901, 0.993], [-0.065, 5.579, 4.853], [-0.008, 7.022, 6.814], [1.992, 8.446, 6.799], [1.993, 9.901, 4.834], [4.006, 0.002, 0.977], [4.004, 1.486, 2.906], [6.051, 2.872, 2.908], [5.992, 4.251, 0.991], [3.994, 0.017, 4.853], [4.008, 1.479, 6.81], [5.988, 2.935, 6.805], [5.991, 4.244, 4.837], [4.0, 5.571, 1.035], [4.008, 7.015, 2.901], [5.929, 8.388, 2.906], [6.0, 9.902, 0.993], [4.061, 5.621, 4.789], [4.005, 7.021, 6.81], [6.0, 8.458, 6.807], [5.996, 9.901, 4.835]]}}, "second_layer": {"material": "GaAs0.6875P0.3125", "cell": "one special quasirandom structure of 32 atoms", "unstrained_a_by_Vegards_law_A": 5.584, "mean_strain_in_plane_percent": 1.2, "strain_along_growth_axis_percent": -0.66, "mean_tensile_stress_in_plane_GPa": 2.1, "mean_bond_lengths_A": {"Ga–As": 2.452, "Ga–P": 2.389}, "band_gap_eV": {"HSE06": 1.561, "HSE06 with spin–orbit coupling": 1.505}, "HSE06_valleys_above_conduction_edge_eV": {"Γ": [0.0], "L": [0.16, 0.16, 0.34, 0.33], "Δ": [0.41, 0.41, 0.43], "X": [0.45, 0.45, 0.43]}, "splitting_of_top_two_valence_bands_from_its_parents_under_this_strain_eV": 0.097, "small_cells_own_highest_level_above_the_valence_edge_eV": 0.011, "structure_before_relaxing": {"cell_A": [[7.992, 0.0, 0.0], [0.0, 11.302, 0.0], [0.0, 0.0, 7.841]], "symbols": ["Ga", "As", "Ga", "As", "Ga", "P", "Ga", "As", "Ga", "As", "Ga", "As", "Ga", "As", "Ga", "P", "Ga", "As", "Ga", "As", "Ga", "As", "Ga", "As", "Ga", "As", "Ga", "P", "Ga", "P", "Ga", "P"], "positions_A": [[0.0, 0.0, 0.98], [0.0, 1.413, 2.94], [1.998, 2.826, 2.94], [1.998, 4.238, 0.98], [0.0, 0.0, 4.9], [0.0, 1.413, 6.861], [1.998, 2.826, 6.861], [1.998, 4.238, 4.9], [0.0, 5.651, 0.98], [0.0, 7.064, 2.94], [1.998, 8.476, 2.94], [1.998, 9.889, 0.98], [0.0, 5.651, 4.9], [0.0, 7.064, 6.861], [1.998, 8.476, 6.861], [1.998, 9.889, 4.9], [3.996, 0.0, 0.98], [3.996, 1.413, 2.94], [5.994, 2.826, 2.94], [5.994, 4.238, 0.98], [3.996, 0.0, 4.9], [3.996, 1.413, 6.861], [5.994, 2.826, 6.861], [5.994, 4.238, 4.9], [3.996, 5.651, 0.98], [3.996, 7.064, 2.94], [5.994, 8.476, 2.94], [5.994, 9.889, 0.98], [3.996, 5.651, 4.9], [3.996, 7.064, 6.861], [5.994, 8.476, 6.861], [5.994, 9.889, 4.9]]}, "structure_after_relaxing": {"cell_A": [[7.992, 0.0, 0.0], [0.0, 11.302, 0.0], [0.0, 0.0, 7.845]], "symbols": ["Ga", "As", "Ga", "As", "Ga", "P", "Ga", "As", "Ga", "As", "Ga", "As", "Ga", "As", "Ga", "P", "Ga", "As", "Ga", "As", "Ga", "As", "Ga", "As", "Ga", "As", "Ga", "P", "Ga", "P", "Ga", "P"], "positions_A": [[-0.046, -0.021, 0.931], [-0.008, 1.382, 2.948], [2.002, 2.806, 2.941], [1.998, 4.245, 0.964], [-0.002, -0.055, 4.953], [-0.009, 1.378, 6.857], [1.949, 2.757, 6.865], [1.998, 4.243, 4.919], [0.001, 5.668, 0.979], [-0.008, 7.109, 2.949], [1.994, 8.518, 2.987], [1.999, 9.898, 0.967], [-0.006, 5.658, 4.905], [-0.006, 7.11, 6.857], [2.044, 8.473, 6.822], [1.999, 9.895, 4.92], [4.042, -0.043, 0.978], [4.004, 1.384, 2.951], [5.989, 2.817, 2.948], [5.994, 4.246, 0.965], [3.998, -0.081, 4.907], [4.003, 1.387, 6.856], [6.041, 2.769, 6.857], [5.994, 4.246, 4.919], [3.996, 5.694, 0.928], [4.003, 7.104, 2.949], [5.997, 8.555, 2.944], [5.993, 9.893, 0.965], [4.002, 5.684, 4.955], [4.003, 7.106, 6.856], [5.949, 8.507, 6.861], [5.993, 9.895, 4.918]]}}, "superlattice_before_relaxing": {"cell_A": [[7.992, 0.0, 0.0], [0.0, 11.302, 0.0], [0.0, 0.0, 31.234]], "symbols": ["Zn", "S", "Zn", "S", "Zn", "Se", "Zn", "Se", "Zn", "Se", "Zn", "Se", "Zn", "Se", "Zn", "Se", "Zn", "Se", "Zn", "S", "Zn", "Se", "Zn", "S", "Zn", "S", "Zn", "Se", "Zn", "Se", "Zn", "Se", "Zn", "S", "Zn", "S", "Zn", "Se", "Zn", "Se", "Zn", "Se", "Zn", "Se", "Zn", "Se", "Zn", "Se", "Zn", "Se", "Zn", "S", "Zn", "Se", "Zn", "S", "Zn", "S", "Zn", "Se", "Zn", "Se", "Zn", "Se", "Ga", "As", "Ga", "As", "Ga", "P", "Ga", "As", "Ga", "As", "Ga", "As", "Ga", "As", "Ga", "P", "Ga", "As", "Ga", "As", "Ga", "As", "Ga", "As", "Ga", "As", "Ga", "P", "Ga", "P", "Ga", "P", "Ga", "As", "Ga", "As", "Ga", "P", "Ga", "As", "Ga", "As", "Ga", "As", "Ga", "As", "Ga", "P", "Ga", "As", "Ga", "As", "Ga", "As", "Ga", "As", "Ga", "As", "Ga", "P", "Ga", "P", "Ga", "P"], "positions_A": [[7.983, 0.052, 1.042], [7.977, 1.482, 2.905], [1.932, 2.82, 2.856], [2.0, 4.255, 0.996], [7.989, 0.061, 4.784], [7.98, 1.475, 6.807], [2.004, 2.883, 6.868], [2.001, 4.253, 4.841], [7.989, 5.529, 0.98], [7.985, 7.032, 2.903], [2.069, 8.376, 2.913], [1.994, 9.901, 0.993], [7.926, 5.579, 4.853], [7.984, 7.022, 6.814], [1.992, 8.446, 6.799], [1.993, 9.901, 4.834], [4.006, 0.002, 0.977], [4.004, 1.486, 2.906], [6.051, 2.872, 2.908], [5.992, 4.251, 0.991], [3.994, 0.017, 4.853], [4.008, 1.479, 6.81], [5.988, 2.935, 6.805], [5.991, 4.244, 4.837], [4.0, 5.571, 1.035], [4.008, 7.015, 2.901], [5.929, 8.388, 2.906], [6.0, 9.902, 0.993], [4.061, 5.621, 4.789], [4.005, 7.021, 6.81], [6.0, 8.458, 6.807], [5.996, 9.901, 4.835], [7.983, 0.052, 8.814], [7.977, 1.482, 10.677], [1.932, 2.82, 10.628], [2.0, 4.255, 8.768], [7.989, 0.061, 12.556], [7.98, 1.475, 14.58], [2.004, 2.883, 14.641], [2.001, 4.253, 12.613], [7.989, 5.529, 8.752], [7.985, 7.032, 10.675], [2.069, 8.376, 10.685], [1.994, 9.901, 8.765], [7.926, 5.579, 12.625], [7.984, 7.022, 14.586], [1.992, 8.446, 14.571], [1.993, 9.901, 12.606], [4.006, 0.002, 8.749], [4.004, 1.486, 10.679], [6.051, 2.872, 10.68], [5.992, 4.251, 8.763], [3.994, 0.017, 12.625], [4.008, 1.479, 14.582], [5.988, 2.935, 14.577], [5.991, 4.244, 12.609], [4.0, 5.571, 8.808], [4.008, 7.015, 10.673], [5.929, 8.388, 10.678], [6.0, 9.902, 8.766], [4.061, 5.621, 12.561], [4.005, 7.021, 14.582], [6.0, 8.458, 14.58], [5.996, 9.901, 12.607], [7.945, 11.281, 16.475], [7.984, 1.382, 18.493], [2.002, 2.806, 18.485], [1.998, 4.245, 16.509], [7.989, 11.247, 20.497], [7.983, 1.378, 22.401], [1.949, 2.757, 22.409], [1.998, 4.243, 20.463], [0.001, 5.668, 16.523], [7.984, 7.109, 18.493], [1.994, 8.518, 18.531], [1.999, 9.898, 16.511], [7.986, 5.658, 20.449], [7.986, 7.11, 22.402], [2.044, 8.473, 22.366], [1.999, 9.895, 20.464], [4.042, 11.259, 16.522], [4.004, 1.384, 18.495], [5.989, 2.817, 18.493], [5.994, 4.246, 16.509], [3.998, 11.221, 20.451], [4.003, 1.387, 22.401], [6.041, 2.769, 22.401], [5.994, 4.246, 20.463], [3.996, 5.694, 16.472], [4.003, 7.104, 18.493], [5.997, 8.555, 18.488], [5.993, 9.893, 16.509], [4.002, 5.684, 20.499], [4.003, 7.106, 22.401], [5.949, 8.507, 22.405], [5.993, 9.895, 20.462], [7.945, 11.281, 24.32], [7.984, 1.382, 26.338], [2.002, 2.806, 26.33], [1.998, 4.245, 24.354], [7.989, 11.247, 28.342], [7.983, 1.378, 30.246], [1.949, 2.757, 30.254], [1.998, 4.243, 28.308], [0.001, 5.668, 24.368], [7.984, 7.109, 26.338], [1.994, 8.518, 26.376], [1.999, 9.898, 24.356], [7.986, 5.658, 28.295], [7.986, 7.11, 30.247], [2.044, 8.473, 30.211], [1.999, 9.895, 28.309], [4.042, 11.259, 24.367], [4.004, 1.384, 26.34], [5.989, 2.817, 26.338], [5.994, 4.246, 24.354], [3.998, 11.221, 28.296], [4.003, 1.387, 30.246], [6.041, 2.769, 30.247], [5.994, 4.246, 28.308], [3.996, 5.694, 24.317], [4.003, 7.104, 26.338], [5.997, 8.555, 26.333], [5.993, 9.893, 24.354], [4.002, 5.684, 28.344], [4.003, 7.106, 30.246], [5.949, 8.507, 30.25], [5.993, 9.895, 28.307]]}, "superlattice_after_relaxing": {"cell_A": [[7.992, 0.0, 0.0], [0.0, 11.302, 0.0], [0.0, 0.0, 31.234]], "symbols": ["Zn", "S", "Zn", "S", "Zn", "Se", "Zn", "Se", "Zn", "Se", "Zn", "Se", "Zn", "Se", "Zn", "Se", "Zn", "Se", "Zn", "S", "Zn", "Se", "Zn", "S", "Zn", "S", "Zn", "Se", "Zn", "Se", "Zn", "Se", "Zn", "S", "Zn", "S", "Zn", "Se", "Zn", "Se", "Zn", "Se", "Zn", "Se", "Zn", "Se", "Zn", "Se", "Zn", "Se", "Zn", "S", "Zn", "Se", "Zn", "S", "Zn", "S", "Zn", "Se", "Zn", "Se", "Zn", "Se", "Ga", "As", "Ga", "As", "Ga", "P", "Ga", "As", "Ga", "As", "Ga", "As", "Ga", "As", "Ga", "P", "Ga", "As", "Ga", "As", "Ga", "As", "Ga", "As", "Ga", "As", "Ga", "P", "Ga", "P", "Ga", "P", "Ga", "As", "Ga", "As", "Ga", "P", "Ga", "As", "Ga", "As", "Ga", "As", "Ga", "As", "Ga", "P", "Ga", "As", "Ga", "As", "Ga", "As", "Ga", "As", "Ga", "As", "Ga", "P", "Ga", "P", "Ga", "P"], "positions_A": [[7.997, 0.069, 0.943], [7.983, 1.412, 2.888], [1.939, 2.753, 2.828], [2.007, 4.193, 0.948], [7.994, -0.011, 4.763], [7.983, 1.401, 6.78], [2.007, 2.81, 6.83], [2.004, 4.186, 4.809], [7.998, 5.529, 0.893], [7.988, 6.947, 2.893], [2.072, 8.283, 2.896], [1.998, 9.844, 0.989], [7.927, 5.507, 4.842], [7.984, 6.953, 6.799], [1.992, 8.373, 6.77], [1.996, 9.827, 4.802], [4.006, -0.024, 0.948], [4.01, 1.419, 2.912], [6.056, 2.803, 2.901], [6.001, 4.191, 0.974], [3.998, -0.061, 4.843], [4.01, 1.403, 6.796], [5.991, 2.856, 6.778], [5.994, 4.175, 4.82], [4.01, 5.617, 0.887], [4.015, 6.933, 2.873], [5.935, 8.305, 2.871], [6.009, 9.847, 0.959], [4.067, 5.547, 4.767], [4.007, 6.952, 6.782], [6.003, 8.389, 6.783], [6.001, 9.827, 4.799], [7.982, -0.025, 8.779], [7.973, 1.408, 10.645], [1.925, 2.755, 10.594], [1.999, 4.182, 8.73], [7.974, -0.038, 12.508], [7.964, 1.38, 14.529], [1.994, 2.814, 14.61], [1.993, 4.181, 12.578], [7.989, 5.459, 8.734], [7.981, 6.951, 10.667], [2.064, 8.295, 10.656], [1.992, 9.824, 8.736], [7.914, 5.506, 12.628], [7.959, 7.034, 14.556], [1.987, 8.462, 14.607], [1.982, 9.823, 12.564], [4.001, -0.072, 8.734], [3.996, 1.416, 10.662], [6.046, 2.796, 10.629], [5.992, 4.18, 8.724], [3.986, -0.082, 12.586], [4.009, 1.382, 14.553], [5.982, 2.886, 14.529], [5.985, 4.169, 12.548], [4.0, 5.496, 8.77], [4.001, 6.934, 10.647], [5.922, 8.306, 10.667], [5.997, 9.825, 8.75], [4.06, 5.542, 12.541], [4.012, 7.03, 14.529], [5.986, 8.537, 14.705], [5.987, 9.816, 12.596], [7.945, 11.278, 16.59], [7.985, 1.465, 18.529], [1.999, 2.89, 18.508], [1.994, 4.286, 16.519], [7.989, 11.325, 20.53], [7.983, 1.458, 22.431], [1.949, 2.837, 22.441], [1.998, 4.317, 20.493], [-0.005, 5.674, 16.609], [7.985, 7.196, 18.511], [1.994, 8.611, 18.56], [1.996, 9.932, 16.515], [7.986, 5.732, 20.463], [7.986, 7.181, 22.417], [2.044, 8.546, 22.396], [1.999, 9.973, 20.499], [4.036, 11.278, 16.589], [3.999, 1.466, 18.508], [5.989, 2.893, 18.499], [5.991, 4.285, 16.498], [3.997, 11.299, 20.471], [4.003, 1.469, 22.418], [6.042, 2.85, 22.43], [5.994, 4.318, 20.481], [3.994, 5.675, 16.608], [3.999, 7.192, 18.533], [5.994, 8.634, 18.538], [5.989, 9.945, 16.563], [4.002, 5.756, 20.528], [4.004, 7.177, 22.429], [5.95, 8.578, 22.435], [5.992, 9.972, 20.504], [7.945, 11.358, 24.346], [7.984, 1.447, 26.369], [2.005, 2.865, 26.365], [1.999, 4.316, 24.392], [7.993, 11.334, 28.39], [7.999, 1.459, 30.3], [1.964, 2.813, 30.246], [2.0, 4.323, 28.329], [0.002, 5.74, 24.384], [7.985, 7.189, 26.344], [1.996, 8.6, 26.402], [2.0, 9.976, 24.382], [7.992, 5.736, 28.293], [7.999, 7.098, 30.284], [2.041, 8.46, 30.168], [2.003, 9.973, 28.346], [4.044, 11.334, 24.38], [4.008, 1.448, 26.358], [5.99, 2.885, 26.382], [5.995, 4.318, 24.393], [4.001, 11.313, 28.335], [3.999, 1.452, 30.295], [6.038, 2.805, 30.266], [5.997, 4.324, 28.354], [3.996, 5.767, 24.346], [4.006, 7.185, 26.357], [6.0, 8.636, 26.345], [5.994, 9.971, 24.372], [4.001, 5.756, 28.353], [3.999, 7.108, 30.285], [5.96, 8.451, 30.143], [5.995, 9.972, 28.321]]}, "run_times": ["r²SCAN+rVV10 relaxation of a strained layer in VASP, 2 runs (32 atoms): 1,041 to 2,280 s each on 16 vCPUs (AMD EPYC).", "r²SCAN and HSE06 levels of a strained layer in VASP, 2 runs (32 atoms): 1,536 to 2,210 s each on 16 vCPUs (AMD EPYC).", "r²SCAN levels of a strained layer, without and with spin–orbit coupling, in VASP, 2 runs (32 atoms): 557 to 713 s each on 16 vCPUs (AMD EPYC).", "r²SCAN relaxation of the superlattice in VASP (128 atoms): 4,871 s on 60 vCPUs (AMD EPYC)."]}